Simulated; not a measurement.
{"series": "Impurities in place of the oxide's cation in the middle of the oxide, in a stack of amorphous HfO₂ between TiN(001) electrodes, by the element", "what_changes": "the element", "about": "These values are gathered from the members' own records, and the series may have further members that aren't given here. A pair of members is compared in the methods that have both. The methods disagree on it if two put it in opposite orders, each by more than any stated margin, and it's otherwise too close to tell if one is within that margin. Signs are counted likewise. A percentage is null where the mean size is within the margin. Agreement between methods doesn't show that they're right.", "quantities": [{"quantity": "the formation energy at the electrode's Fermi level, with atoms from their elements, in eV", "methods_and_checks": ["Plane-wave PAW DFT, with waves that fade out about a cutoff of 510 eV and end at 561, a shifted 2×2×1 k-mesh and 0.2 eV of Gaussian smearing, extrapolated to none. The meta-GGA r²SCAN relaxed all the atoms, and so did the screened hybrid HSE06 for a defect that was put over 3.5 Å into the oxide. The other values, with the meta-GGA LAK's and the GGA PBEsol's, are single points on r²SCAN's structures. Each functional's last run had a search for lower electronic states, and a free spin unless a note says otherwise. A hybrid gives the oxide the widest gap of these, and is the least suited to the metal. Against 10 measured barriers for electrons, in stacks with stoichiometric interfaces, HSE06 was 1.34 eV off on average (42% of their size), mostly too low. That failed our check, as it did no better between like cases than predicting no change. Against 8 measured barriers for electrons, in stacks with oxidised interfaces, HSE06 was 0.80 eV off on average (25% of their size), mostly too low. That failed our check, as it did no better between like cases than predicting no change. A defect's shift of the barrier had the measured sign in 9 of 9 cases in HSE06, as a median over sites, though 7 of those medians were under 0.1 eV. No formation energy or size of a shift was checked. The cell is neutral, so any charge on the defect comes from the electrodes, whose Fermi level sets it. Every value is for this cell's 8.6 × 10¹³ defects per cm², with no correction to a lone defect. Inside the oxide that density favours smaller charges, lowers a positive defect's levels and raises a negative one's. No value has vibrations or temperature. The site lies 8.7 Å from the electrode's outer plane at interface 2, in the amorphous HfO₂, where Hf134 had six O."], "members": [{"member": "Al", "note": "Its charge state is −1 in HSE06, LAK and r²SCAN.", "HSE06": 1.08, "LAK": 0.89, "r²SCAN": 1.04}, {"member": "La", "note": "Its charge state is −1 in HSE06, LAK and r²SCAN.", "HSE06": -0.74, "LAK": -0.52, "r²SCAN": -0.67}, {"member": "Ti", "note": "Its charge state is −1 in HSE06, LAK and r²SCAN.", "HSE06": 0.52, "LAK": 0.71, "r²SCAN": 0.95}], "agreement": {"margin": 0.05, "all methods": {"on_each_member's_sign": {"agree": 3, "disagree": 0}, "on_each_pair's_order": {"agree": 3, "disagree": 0}}, "LAK against HSE06": {"on_each_member's_sign": {"agree": 3, "disagree": 0}, "on_each_pair's_order": {"agree": 3, "disagree": 0}, "mean_difference": 0.0733, "mean_absolute_difference_as_percent_of_the_mean_size": 25.6, "mean_absolute_difference_in_changes_between_members_as_percent_of_their_mean_size": 22.5}, "r²SCAN against HSE06": {"on_each_member's_sign": {"agree": 3, "disagree": 0}, "on_each_pair's_order": {"agree": 3, "disagree": 0}, "mean_difference": 0.153, "mean_absolute_difference_as_percent_of_the_mean_size": 23.1, "mean_absolute_difference_in_changes_between_members_as_percent_of_their_mean_size": 25.8}}}]}